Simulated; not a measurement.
{"formula": "Y2ScAs3", "space_group": "P-3m1", "property": "plasma frequency and Fermi velocity", "method": {"name": "r²SCAN", "program": "The DFT code and BoltzTraP2 26.3.1", "known_error": "In our tests on 28 metals, its plasma frequencies missed the measured ones by 13% in the median and were mostly too high, most of all in the magnets Fe and FeSn, at 1.7 and 2.6 times the measured."}, "notes": ["BoltzTraP2 interpolated the bands from 183 irreducible k-points. The sums over the Fermi surface are at 300 K, without spin–orbit coupling. The plasma frequency is Drude's, unscreened. All electrons are taken to have one mean free path λ, which isn't calculated. Correlations that make electrons heavier are left out."], "values": {"plasma_frequency_eV": 2.06, "rms_fermi_velocity_1e5_m_per_s": 6.52, "resistivity_times_mean_free_path_1e-16_ohm_m2": 76.4, "lowest_plasma_frequency_eV": 2.06, "highest_plasma_frequency_eV": 2.07, "resistivity_times_mean_free_path_along_best_axis_1e-16_ohm_m2": 76.3, "resistivity_times_mean_free_path_along_worst_axis_1e-16_ohm_m2": 76.5}, "structure": {"cell": {"a": 4.041, "c": 9.879}, "sites": [["Y", "2d", "1/3", "2/3", 0.3274], ["Sc", "1a", 0, 0, 0], ["As", "1b", 0, 0, 0.5], ["As", "2d", "1/3", "2/3", 0.8461]], "relaxed_in": "r²SCAN", "starting_structure": "a calculated one from the Open Quantum Materials Database"}, "ground_state": {"method": "r²SCAN", "program": "dft", "energy_above_hull_meV_per_atom": 15, "magnetic_order": "none"}, "notes_on_the_results": {"notes": ["The plasma frequency is 2.07 eV in the ab plane and 2.06 along c, with a root mean square of 2.06. On their own k-mesh, these sums have 0.089 states per eV and atom at the Fermi level.", "The resistivity times λ is 76.3 × 10⁻¹⁶ Ω m² in the ab plane and 76.5 along c, with a harmonic mean of 76.4."]}, "run_times": {"this_property": ["r²SCAN single point with band energies, 2 runs (6 atoms, 400 k-points): 13 s (bands at 69 k-points) and 13 s (bands at 183 k-points) on 4 vCPUs (AMD EPYC).", "r²SCAN single point with band energies (6 atoms, 400 k-points, bands at 320 k-points): 7 s on 16 vCPUs (AMD EPYC).", "BoltzTraP2, band interpolation and Boltzmann transport, 2 runs (6 atoms, 4 bands): 5 s (69 irreducible k-points) and 6 s (183 irreducible k-points) on 4 vCPUs (AMD EPYC).", "Together these used 4.3 vCPU-minutes."]}}